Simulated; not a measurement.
{"formula": "C7H14ClN10NdO6", "space_group": "P-1", "property": "refractive index and optical absorption", "method": {"name": "r²SCAN+rVV10 by independent particles, moved to HSE06's gap, without excitons, local fields, phonons or spin–orbit coupling", "program": "our DFT code", "known_error": "We have no test with 4f electrons held in the core, and in our tests on 54 other crystals with direct gaps over 1.2 eV, it missed the refractive index measured below the gap by 3% on average."}, "notes": ["Local fields would lower the index and the absorption most for light polarised perpendicular to its layers. In our tests on four layered semiconductors, that index less the one within the layers was 0.2 to 0.6 too high, so a large birefringence may be half the real one, and a small one many times too small or of the wrong sign. The 4f electrons of Nd are held in the core, so every transition from or to them is missing, and the real crystal can absorb light below these onsets.", "Coordinates of k are in the reciprocal axes of the conventional cell.", "The remaining notes are on the crystal's structure and ground state.", "Nd is calculated as trivalent, with its 4f electrons held in the core, so their moment and levels are left out. Its PAW file is pslibrary's, regenerated with an added f projector that was set by agreement with VASP.", "The gap in r²SCAN+rVV10 is usually too narrow, but the 4f levels that are left out, above all Pr's and Tb's, can really lie inside a wide gap, and make the real one narrower still."], "structure": {"cell": {"a": 8.862, "b": 10.005, "c": 9.76, "alpha": 65.53, "beta": 71.71, "gamma": 85.7}, "sites": [["Nd", "2i", 0.1107, 0.0616, 0.1723], ["C", "2i", 0.0838, 0.7952, 0.5473], ["C", "2i", 0.1251, 0.7755, 0.0349], ["C", "2i", 0.1676, 0.6658, 0.6383], ["C", "2i", 0.2425, 0.6685, 0.0993], ["C", "2i", 0.2985, 0.0325, 0.588], ["C", "2i", 0.3255, 0.5613, 0.4443], ["C", "2i", 0.373, 0.5511, 0.9092], ["O", "2i", -0.0128, 0.8549, 0.626], ["O", "2i", 0.0762, 0.7643, 0.9325], ["O", "2i", 0.0851, 0.8703, 0.0907], ["O", "2i", 0.1222, 0.8346, 0.4005], ["O", "2i", 0.1629, 0.0695, 0.69], ["O", "2i", 0.2748, 0.1346, 0.8924], ["N", "2i", 0.1149, 0.4321, 0.6356], ["N", "2i", 0.19, 0.4206, 0.1313], ["N", "2i", 0.1807, 0.3612, 0.551], ["N", "2i", 0.2052, 0.559, 0.5712], ["N", "2i", 0.2401, 0.3437, 0.0503], ["N", "2i", 0.2726, 0.5523, 0.0453], ["N", "2i", 0.3107, 0.4358, 0.4312], ["N", "2i", 0.3542, 0.4189, 0.9115], ["N", "2i", 0.4419, 0.6683, 0.3542], ["N", "2i", 0.4697, 0.6647, 0.7911], ["H", "2i", 0.0942, 0.6103, 0.7609], ["H", "2i", 0.1506, 0.1773, 0.6327], ["H", "2i", 0.1925, 0.6179, 0.2276], ["H", "2i", 0.2238, 0.1088, 0.8299], ["H", "2i", 0.279, 0.7089, 0.6357], ["H", "2i", 0.2736, 0.0405, 0.4823], ["H", "2i", 0.3547, 0.7294, 0.0674], ["H", "2i", 0.3249, 0.9206, 0.6548], ["H", "2i", 0.3723, 0.0816, 0.8862], ["H", "2i", 0.4013, 0.1066, 0.5539], ["H", "2i", 0.4117, 0.7731, 0.3341], ["H", "2i", 0.4435, 0.3618, 0.2907], ["H", "2i", 0.4978, 0.7485, 0.8139], ["H", "2i", 0.4773, 0.3448, 0.7399], ["Cl", "2i", 0.4305, 0.043, 0.177]], "relaxed_in": "r²SCAN+rVV10", "starting_structure": "a measured one from the Crystallography Open Database"}, "values": {"refractive_index_at_long_wavelengths": 1.69, "electronic_permittivity": 2.87, "refractive_index_at_589_nm": 1.72, "refractive_index_at_589_nm_by_polarisation": {"at 33° from a": 1.59, "at 46° from b": 1.74, "at 40° from c": 1.81}, "birefringence_at_long_wavelengths": 0.2, "birefringence_at_589_nm": 0.215, "abbe_number": 43, "onset_of_direct_absorption_at_1_per_μm_eV": 5.36, "onset_above_band_gap_eV": 0.03, "onset_of_direct_absorption_at_10_per_μm_eV": 5.46, "direct_absorption_at_589_nm_per_μm": 0, "efficiency_of_an_ideal_solar_cell_0.5_μm_thick_by_direct_absorption_percent": 0.0}, "ground_state": {"method": "r²SCAN+rVV10", "program": "our DFT code", "energy_above_hull_meV_per_atom": 209, "magnetic_order_without_4f_moments": "none"}, "notes_on_the_results": {"notes": ["Every transition is moved up by 1.11 eV, which makes the least direct gap 5.36 eV, as in HSE06. The band gap in HSE06 is 5.33 eV, and without phonons nothing is absorbed between the two.", "The transition across r²SCAN+rVV10's least direct gap, at the zone-boundary point k = (0, 0.5, 0), is weak: its Kane energy 2|p|²/m is 0.34 eV, as a mean over polarisations. The first transition at that point whose mean Kane energy is 1 eV or more lies 1.41 eV higher. But absorption is strong just above that gap, so the transition across the least direct gap doesn't describe the edge.", "Some polarisation reaches 1 per μm at 5.36 eV, and at 6.03 eV all of them do, a spread of 0.67 eV. The first polarisation lies at 54° from b and the last at 26° from a, 77° apart.", "Up to 12 eV, the mean ε₂, smoothed by 0.1 eV, has 5 peaks, of which the lowest in energy and the most prominent are 1.5 at 5.6 eV, 3.0 at 7.4 eV, 2.6 at 8.0 eV and 2.3 at 9.6 eV.", "The onsets share the error of HSE06's gap. In our tests on crystals other than halides to which it gave 4 to 6 eV, HSE06 missed 14 measured band gaps by 0.4 eV on average, nearly always too narrow, and 28 edges of absorption by as much, either way."]}, "run_times": {"this_property": ["Our DFT code, HSE06 single point with band energies (78 atoms, 8 k-points, bands at 6 k-points): 6.3 min on 32 vCPUs (AMD EPYC).", "Our DFT code, r²SCAN+rVV10 single point with independent-particle optics (78 atoms, 36 k-points, 340 bands, k·p interpolation between the k-points): 1.7 min on 16 vCPUs (AMD EPYC).", "Our DFT code, r²SCAN+rVV10 single point with independent-particle optics (78 atoms, 36 k-points, 1 k-point for the optics, 126 empty bands): 71 s on 16 vCPUs (AMD EPYC).", "Together these used 4.2 vCPU-hours."]}}